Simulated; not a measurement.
{"formula": "AgCoF4", "space_group": "C2/m", "property": "altermagnetism and spin splitting", "method": {"name": "r²SCAN+U (U = 2.3 eV on Co)", "program": "dft", "known_error": "Its classing of a given order agreed with a second analysis for all 137 antiferromagnets in our tests, so it is as sure as the calculated order and structure."}, "notes": ["These values belong to the calculated collinear order, which may well not be the real one, and another order would have others.", "The remaining notes are on the crystal's structure and ground state.", "In our tests on five chlorides and bromides, the gap in r²SCAN with a U was up to 1.5 eV too narrow. We have tested no fluoride, whose gap may be several eV too narrow.", "r²SCAN+U can choose the wrong magnetic order, or give one to a crystal that really has none."], "caution": "The crystal's structure or ground state is in some doubt; see the notes after the results.", "structure": {"cell": {"a": 11.753, "b": 3.894, "c": 8.283, "beta": 120.92}, "sites": [["Ag", "4i", 0.1544, -0.5, 0.11], ["Co", "4i", -0.0072, 0, 0.6804], ["F", "4i", 0.1439, 0, 0.2767], ["F", "4i", 0.1378, 0, 0.9327], ["F", "4i", 0.1207, 0, 0.601], ["F", "4i", 0.5055, 0, 0.3097]], "relaxed_in": "r²SCAN+U (U = 2.3 eV on Co)", "starting_structure": "a calculated one from the Alexandria database"}, "values": {"is_altermagnet": false, "largest_spin_moment_within_a_sphere_μB": 3.04}, "ground_state": {"method": "r²SCAN+U", "program": "dft", "energy_above_hull_meV_per_atom": 29, "magnetic_order": "antiferromagnetic"}, "notes_on_the_results": {"notes": ["In the calculated order, spins are opposed in all of the Co–Co pairs at 3.08 Å and in all at 3.89 Å. The real crystal's pattern can be another.", "It isn't an altermagnet, since a translation takes one spin's atoms to the other's, which makes the two spins' bands the same at every k-point. None of the orders that were searched is one.", "The remaining notes are on the crystal's structure and ground state.", "The crystal's relaxation moved far from the starting structure.", "The crystal lies 29 meV per atom above another structure of this formula, one built by analogy with a form of AgPdF₄, in space group P2_1/c."]}}